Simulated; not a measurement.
{"formula": "Zn4In2Ga5", "space_group": "C2/m", "property": "optical response and colour of a metal", "method": {"name": "r²SCAN", "program": "dft", "known_error": "In our tests on 21 metals, its reflectance near 633 nm missed the measured one by 4 percentage points in the median, but by 19 to 28 in copper, TiN and AuAl₂, and in an earlier test by 38 in VN."}, "notes": ["The spectrum is that of independent particles, without local fields or spin–orbit coupling. The free electrons' damping isn't calculated, but taken as 0.1 eV. The transitions between bands are smeared by 0.1 eV, and their lifetimes, which would smooth peaks and dips, are left out.", "A reflectance is a flat surface's at normal incidence, and the colour is that of its mirror reflection in daylight. They and ε are means over polarisations. The film is free-standing and has that mean ε, and the sunlight is AM1.5G. The sphere is far smaller than the wavelength, and a value for a range is a mean over photon energy.", "The lowest plasmon is taken as the first energy at which ε₁ rises through zero with an ε₂ under 2, or under 5 if that zero is sharp. The strongest peak of energy loss can lie far higher. Over 8 eV ε₁ often grazes zero, so the plasmon can be many eV wide, and another zero could have counted. Its energy hasn't been tested against measurement."], "caution": "The crystal's structure or ground state is in some doubt; see the notes after the results.", "structure": {"cell": {"a": 8.956, "b": 10.105, "c": 6.23, "beta": 132.27}, "sites": [["Zn", "8j", 0.1894, 0.2217, 0.1314], ["In", "4i", 0.2012, 0, 0.7912], ["Ga", "2a", 0, 0, 0], ["Ga", "8j", 0.0644, 0.369, 0.3495]], "relaxed_in": "r²SCAN", "starting_structure": "a calculated one from the Alexandria database"}, "values": {"unscreened_plasma_energy_of_free_electrons_eV": 6.1, "least_unscreened_plasma_energy_over_polarisations_eV": 5.65, "polarisation_of_plasmon_and_onset": "in the direction in which the crystal conducts best", "lowest_plasmon_eV": 12.66, "interband_onset_eV": null, "reflectance_percent": {"450 nm": 82, "550 nm": 81, "633 nm": 82, "650 nm": 82}, "permittivity_at_633_nm": {"ε1": -35, "ε2": 31}, "interband_ε2": {"0.5 eV": 139, "0.75 eV": 130, "1 eV": 98, "1.25 eV": 71, "1.5 eV": 50, "2 eV": 29, "3 eV": 10, "5 eV": 2.6}, "plasmonic_quality_−ε1/ε2_at_633_nm": 1.1, "colour_CIELAB": {"L*": 92, "a*": 0, "b*": 0, "C*": 0}, "sunlight_absorbed_by_an_opaque_piece_percent": 18, "daylight_through_a_10_nm_film_percent": 11, "width_of_hyperbolic_range_eV": 0.0, "absorption_of_a_small_sphere_in_water_um2_per_um3": {"400 to 700 nm": 5.9, "700 to 1350 nm": 1.6}, "mean_interband_ε2_from_800_to_2500_nm": 95}, "ground_state": {"method": "r²SCAN", "program": "dft", "energy_above_hull_meV_per_atom": 62, "magnetic_order": "none"}, "notes_on_the_results": {"notes": ["The free electrons' plasma energy is 6.10 eV (6.7 at 4° from c, 5.9 nearly perpendicular to the bc plane and 5.6 along b). The plasmon is given for light polarised in the direction in which the crystal conducts best. With the transitions between bands, the lowest plasmon lies at 12.66 eV, where that polarisation's ε₁ rises through zero and ε₂, with the free electrons' part, is 0.31.", "For light polarised in the direction in which the crystal conducts best, the ε₂ of the transitions between bands is already over 1 at 0.3 eV, the lowest energy that is looked at, so no onset is given. A clear window, in which it stays under 1 just above the plasmon, is looked for only where the plasmon lies under 5 eV.", "At 633 nm, depending on the polarisation, the reflectance runs from 79 to 86%, a contrast of 7 points.", "The absorption of a small sphere of it in water has no strong, clear peak between 0.5 and 5 eV, but rises to 72 μm² per μm³ by 5 eV. The sphere's plasmon needs ε₁ near −3.5 and a small ε₂.", "The remaining notes are on the crystal's structure and ground state.", "The crystal's relaxation moved far from the starting structure."]}, "run_times": {"this_property": ["r²SCAN single point with independent-particle optics (11 atoms, 300 k-points, 150-point k-mesh for the optics, 134 bands, k·p interpolation between the k-points): 33 s on 16 vCPUs (Intel Xeon)."]}}